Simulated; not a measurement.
{"formula": "CaMgAsCl", "space_group": "R-3m", "property": "effective masses", "method": {"name": "r²SCAN+rVV10 without spin–orbit coupling or phonons, as the bare bands' conductivity masses, averaged over each edge's carriers at 300 K", "program": "The DFT code and BoltzTraP2 26.3.1", "known_error": "In our tests against HSE06 with spin–orbit coupling, r²SCAN's mean masses were 8% off for the electrons of 12 semiconductors and 13% off for the holes of nine, which were mostly too light."}, "notes": ["A carrier's mass is the harmonic mean over directions.", "The distance to the next band is the least at one k-point, among the states within 0.1 eV of the edge.", "Spin–orbit coupling splits a degenerate valence top, and can make the holes' density-of-states mass lighter.", "Values are capped at 50 mₑ. A heavier mass is only rough, and the interpolation's noise can make it far too light.", "Coordinates of k are in the reciprocal axes of the conventional cell.", "The remaining notes are on the crystal's structure and ground state.", "The gap in r²SCAN+rVV10 is typically 20 to 30% too narrow, by our tests."], "values": {"electron_mass_mₑ": 0.43, "electron_masses_by_direction_mₑ": {"in the ab plane": 0.33, "along c": 1.1}, "electron_density_of_states_mass_mₑ": 1.2, "effective_density_of_conduction_states_at_300_K_per_cm3": 3.4e+19, "conduction_bottom_at": "zone-boundary point k = (0, 0.5, 1)", "distance_to_the_next_conduction_band_eV": 0.57, "hole_mass_mₑ": 1.2, "hole_masses_by_direction_mₑ": {"in the ab plane": 0.81, "along c": "over 50"}, "hole_density_of_states_mass_mₑ": 2.8, "effective_density_of_valence_states_at_300_K_per_cm3": 1.2e+20, "valence_top_at": "Γ", "distance_to_the_next_valence_band_eV": 0.0}, "structure": {"cell": {"a": 4.305, "c": 36.387}, "sites": [["Ca", "6c", 0, 0, 0.0985], ["Mg", "6c", 0, 0, 0.3073], ["As", "6c", 0, 0, 0.3822], ["Cl", "6c", 0, 0, 0.201]], "relaxed_in": "r²SCAN+rVV10", "starting_structure": "a calculated one from the Alexandria database"}, "ground_state": {"method": "r²SCAN+rVV10", "program": "dft", "energy_above_hull_meV_per_atom": 20, "magnetic_order": "none"}, "notes_on_the_results": {"notes": ["Holes, whose edge lies at Γ: 0.81 mₑ in the ab plane and 75 along c, with a harmonic mean of 1.21. Their density-of-states mass, with all bands and valleys, is 2.82 mₑ. Two bands meet at the edge, to within 5 meV."]}, "run_times": {"this_property": ["r²SCAN+rVV10 single point with band energies, 2 runs (8 atoms, 64 k-points): 9 s (bands at 42 k-points) and 9 s (bands at 49 k-points) on 4 vCPUs (Intel Xeon).", "r²SCAN+rVV10 single point with band energies, 4 runs (8 atoms, 64 k-points): from 10 s (bands at 161 k-points) to 17 s (bands at 250 k-points) on 16 vCPUs (Intel Xeon), summing to 50 s.", "BoltzTraP2, band interpolation and Boltzmann transport (8 atoms, 6 bands, 462 irreducible k-points): 29 s on 4 vCPUs (AMD EPYC).", "Together these used 16 vCPU-minutes."]}}